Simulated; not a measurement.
{"formula": "LiGeCl3", "space_group": "R3m", "property": "spin–orbit splittings at the band edges", "method": {"name": "r²SCAN with spin–orbit coupling", "program": "dft", "known_error": "In our tests on 11 semiconductors with no atom heavier than tellurium, r²SCAN's split-off energies were typically 5% under the measured ones (in Carrier and Wei, arXiv:cond-mat/0403409), while its gaps are usually too narrow, and its spin splittings have had only one test against measurement (Sakano et al., arXiv:1205.3005)."}, "notes": ["The bands, and so the gap, were made self-consistent with spin–orbit coupling, with no atom moved.", "Coordinates of k are in the reciprocal axes of the conventional cell.", "The remaining notes are on the crystal's structure and ground state.", "The gap of a halide in r²SCAN+rVV10 is typically 25 to 35% too narrow, by our tests."], "values": {"r²SCAN_gap_without_the_coupling_eV": 4.59, "r²SCAN_gap_with_the_coupling_eV": 4.57, "valence_top_at": "near k = (0.28, 0.28, 0)", "conduction_bottom_at": "zone-boundary point k = (0.5, 0, 0.5)", "valence_spin_splitting_meV": 42, "conduction_spin_splitting_meV": 0, "conduction_spin_splitting_coefficient_α_eV_Å": 0.1}, "structure": {"cell": {"a": 6.869, "c": 9.271}, "sites": [["Li", "3a", 0, 0, 0], ["Ge", "3a", 0, 0, 0.3427], ["Cl", "9b", 0.1736, 0.8264, 0.858]], "relaxed_in": "r²SCAN+rVV10", "starting_structure": "a calculated one from the Alexandria database"}, "ground_state": {"method": "r²SCAN+rVV10", "program": "dft", "energy_above_hull_meV_per_atom": 32, "magnetic_order": "none"}, "notes_on_the_results": {"notes": ["Without the coupling, neither edge is a threefold level that lies clear of the other bands, so no split-off energy is given.", "Spins at the valence edge: the band's two branches lie 42 meV apart. The edge is a valley away from the k-points at which time reversal makes them meet, so it has no linear coefficient. Of such points the band comes nearest to the edge at the zone-boundary point k = (0.5, 0, 0.5), 102 meV lower, near which its branches part by 2αk, with α of 0.11 eV Å roughly along [2 1 2], 0.08 along [0 1 0], and next to nothing at right angles to both.", "Spins at the conduction edge: the band's two branches lie within 1 meV of each other. Near the zone-boundary point k = (0.5, 0, 0.5) they part by 2αk, with a linear coefficient α of 0.10 eV Å along [0 1 0], 0.05 roughly along [3 2 1], and next to nothing at right angles to both. The spins mix Rashba's pattern with Dresselhaus's. Their component along any one axis makes up at most 81% of their squared length, with each direction of k weighted by its splitting squared. Rashba's pattern makes up 55% of the spins' squared length, with the same weights.", "The remaining notes are on the crystal's structure and ground state.", "Another structure of this formula, one built by analogy in space group R3c, lies 9 meV per atom below the crystal."]}, "run_times": {"this_property": ["r²SCAN single point, 2 runs (5 atoms): 8 s (80 k-points) and 8 s (400 k-points) on 4 vCPUs (Intel Xeon).", "r²SCAN single point with band energies, 2 runs (5 atoms, 80 k-points): 10 s (bands at 69 k-points) and 13 s (bands at 34 k-points) on 4 vCPUs (Intel Xeon).", "r²SCAN+SOC single point with band energies (5 atoms, 80 k-points, with a search for the band edges over many further k-points): 8 s on 16 vCPUs (Intel Xeon).", "Together these used 4.7 vCPU-minutes."]}}